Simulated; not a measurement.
{"formula": "RhGa3", "space_group": "Cmcm", "property": "plasma frequency and Fermi velocity", "method": {"name": "r²SCAN", "program": "The DFT code and BoltzTraP2 26.3.1", "known_error": "In our tests on 28 metals, its plasma frequencies missed the measured ones by 13% in the median and were mostly too high, most of all in the magnets Fe and FeSn, at 1.7 and 2.6 times the measured."}, "notes": ["BoltzTraP2 interpolated the bands from 285 irreducible k-points. The sums over the Fermi surface are at 300 K, without spin–orbit coupling. The plasma frequency is Drude's, unscreened. All electrons are taken to have one mean free path λ, which isn't calculated. Correlations that make electrons heavier are left out."], "structure": {"cell": {"a": 3.268, "b": 9.081, "c": 8.39}, "sites": [["Rh", "4c", 0, 0.2342, 0.25], ["Ga", "4c", 0, 0.9539, 0.25], ["Ga", "8f", 0, 0.3634, 0.5381]], "relaxed_in": "r²SCAN", "starting_structure": "a measured one from the Crystallography Open Database"}, "values": {"plasma_frequency_eV": 4.44, "rms_fermi_velocity_1e5_m_per_s": 6.23, "resistivity_times_mean_free_path_1e-16_ohm_m2": 16.3, "lowest_plasma_frequency_eV": 3.66, "highest_plasma_frequency_eV": 4.91, "resistivity_times_mean_free_path_along_best_axis_1e-16_ohm_m2": 14.4, "resistivity_times_mean_free_path_along_worst_axis_1e-16_ohm_m2": 21.7}, "ground_state": {"method": "r²SCAN", "program": "dft", "energy_above_hull_meV_per_atom": 0, "magnetic_order": "none"}, "notes_on_the_results": {"notes": ["The plasma frequency is 4.91 eV along c, 4.66 along b and 3.66 along a, with a root mean square of 4.44. On their own k-mesh, these sums have 0.30 states per eV and atom at the Fermi level.", "The resistivity times λ is 14.4 × 10⁻¹⁶ Ω m² along c, 14.7 along b and 21.7 along a, with a harmonic mean of 16.3.", "The remaining notes are on the crystal's structure and ground state.", "The crystal's relaxation began in space group Cmc2_1 with 8 atoms in the primitive cell, and ended within 0.03 Å of the higher symmetry of space group Cmcm."]}, "run_times": {"this_property": ["r²SCAN single point with band energies (8 atoms, 384 k-points, bands at 120 k-points): 31 s on 4 vCPUs (AMD EPYC).", "r²SCAN single point with band energies, 2 runs (8 atoms, 384 k-points): 16 s (bands at 320 k-points) and 27 s (bands at 285 k-points) on 16 vCPUs (AMD EPYC).", "BoltzTraP2, band interpolation and Boltzmann transport, 2 runs (8 atoms, 4 bands): 6 s (120 irreducible k-points) and 6 s (285 irreducible k-points) on 4 vCPUs (AMD EPYC).", "Together these used 14 vCPU-minutes."]}}